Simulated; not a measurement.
{"material": "amorphous Co₆₈Nb₁₆Si₁₆", "nominal_atomic_percent": {"Co": 68.0, "Nb": 16.0, "Si": 16.0}, "how_its_cells_were_made": "The learned potential PET-OMat-S 1.0 cooled 4 melts of about 100 atoms (starting temperature 1900 to 2100 K) at 21 to 23 K/ps, with its pressure corrected to DFT's, to 45% of their starting temperature, and then to 300 K in a few ps. VASP, in r²SCAN at one k-point, with collinear spin from a ferromagnetic start, then relaxed each glass's atoms and volume at 0 K. So fast a quench leaves more disorder than a real glass has, and the composition may really crystallise or unmix.", "cell": "Number 1 of 4. One cell's values scatter about the glass's.", "atoms_in_the_cell": {"Co": 68, "Nb": 16, "Si": 16}, "structure": {"method": "A learned potential's quench, relaxed in r²SCAN by VASP.", "cubic_cell_side_angstrom": 10.621, "positions_angstrom": {"Co": [[6.13, 3.22, 5.11], [9.01, 0.39, 10.6], [8.77, 0.15, 5.55], [3.3, 6.58, 5.1], [8.61, 0.69, 8.21], [7.51, 1.5, 3.53], [6.43, 7.51, 2.66], [6.86, 2.41, 9.5], [9.42, 6.27, 4.16], [4.26, 1.61, 8.66], [0.43, 1.94, 0.34], [7.34, 9.46, 3.8], [4.0, 4.04, 1.85], [6.64, 1.32, 7.16], [3.32, 10.58, 2.14], [0.76, 7.8, 5.32], [10.47, 6.54, 1.77], [3.59, 4.03, 5.89], [6.04, 0.47, 4.99], [9.28, 2.47, 1.93], [7.41, 9.39, 1.05], [7.8, 5.01, 6.12], [5.84, 0.11, 2.39], [3.25, 7.47, 9.15], [0.94, 6.71, 10.13], [7.26, 7.32, 5.22], [7.61, 4.91, 8.94], [8.31, 5.58, 2.06], [6.34, 3.23, 2.45], [8.37, 3.82, 3.78], [0.11, 4.35, 3.37], [4.84, 10.21, 7.06], [0.97, 6.85, 7.8], [5.37, 4.27, 10.37], [3.46, 3.89, 8.55], [5.65, 8.36, 9.04], [4.66, 9.64, 0.31], [1.59, 2.22, 8.9], [9.43, 6.82, 6.44], [8.19, 3.11, 7.53], [7.61, 3.95, 0.63], [2.46, 4.44, 3.79], [2.61, 8.76, 3.8], [1.49, 9.01, 9.38], [9.98, 4.8, 7.77], [0.23, 0.34, 9.26], [2.51, 2.15, 6.73], [6.8, 5.46, 3.94], [0.99, 4.43, 9.64], [1.07, 5.54, 5.66], [4.81, 7.07, 0.47], [3.29, 0.11, 5.15], [2.82, 3.19, 0.01], [2.59, 0.61, 10.36], [10.07, 2.04, 4.23], [1.43, 0.43, 3.24], [0.89, 10.31, 1.02], [8.15, 8.94, 9.11], [9.39, 5.53, 10.41], [5.48, 5.71, 5.97], [2.04, 0.15, 7.68], [5.18, 6.0, 8.8], [1.89, 5.24, 1.48], [3.17, 5.89, 7.36], [0.29, 8.58, 3.0], [4.9, 7.64, 6.98], [3.84, 6.46, 2.78], [7.15, 6.86, 7.67]], "Nb": [[2.59, 8.56, 6.73], [4.71, 1.78, 0.71], [4.97, 8.74, 4.76], [7.17, 9.32, 6.76], [6.4, 0.04, 9.49], [7.23, 6.98, 10.55], [9.34, 2.96, 9.64], [10.46, 1.88, 6.98], [9.94, 8.55, 0.2], [2.22, 7.99, 1.13], [1.77, 2.56, 2.17], [4.14, 2.05, 3.63], [10.2, 9.22, 7.56], [9.43, 10.61, 2.67], [5.72, 3.8, 7.67], [0.69, 10.4, 5.27]], "Si": [[1.51, 4.13, 7.38], [8.66, 7.91, 2.43], [3.71, 9.73, 8.92], [1.58, 2.48, 4.76], [4.53, 8.59, 2.23], [9.27, 8.65, 4.88], [8.15, 2.26, 5.54], [9.87, 4.15, 5.55], [9.32, 6.92, 8.71], [7.35, 1.43, 1.11], [4.62, 1.77, 6.25], [4.7, 4.64, 3.96], [5.86, 5.46, 1.73], [1.49, 6.54, 3.44], [3.24, 5.52, 10.34], [10.5, 4.22, 1.13]]}}, "density": {"method": "The volume that VASP's r²SCAN gave after the learned potential's quench.", "known_error": "Against 31 measured amorphous metals it was 3% high on average, and its root-mean-square error in a change was 9%.", "g_per_cm3": 8.24}}